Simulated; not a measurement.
{"formula": "Sr4Pd3In", "space_group": "Pmm2", "property": "plasma frequency and Fermi velocity", "method": {"name": "r²SCAN", "program": "The DFT code and BoltzTraP2 26.3.1", "known_error": "In our tests on 28 metals, its plasma frequencies missed the measured ones by 13% in the median and were mostly too high, most of all in the magnets Fe and FeSn, at 1.7 and 2.6 times the measured."}, "notes": ["BoltzTraP2 interpolated the bands from 1045 irreducible k-points. The sums over the Fermi surface are at 300 K, without spin–orbit coupling. The plasma frequency is Drude's, unscreened. All electrons are taken to have one mean free path λ, which isn't calculated. Correlations that make electrons heavier are left out."], "values": {"plasma_frequency_eV": 2.91, "rms_fermi_velocity_1e5_m_per_s": 4.92, "resistivity_times_mean_free_path_1e-16_ohm_m2": 31.0, "lowest_plasma_frequency_eV": 1.91, "highest_plasma_frequency_eV": 3.58, "resistivity_times_mean_free_path_along_best_axis_1e-16_ohm_m2": 21.7, "resistivity_times_mean_free_path_along_worst_axis_1e-16_ohm_m2": 60.3}, "structure": {"cell": {"a": 4.411, "b": 4.636, "c": 11.59}, "sites": [["Sr", "1a", 0, 0, 0], ["Sr", "1b", 0, 0.5, 0.3092], ["Sr", "1c", 0.5, 0, 0.5191], ["Sr", "1d", 0.5, 0.5, 0.7766], ["Pd", "1a", 0, 0, 0.7175], ["Pd", "1b", 0, 0.5, 0.5804], ["Pd", "1c", 0.5, 0, 0.2152], ["In", "1d", 0.5, 0.5, 0.0934]], "relaxed_in": "r²SCAN", "starting_structure": "a calculated one from the Alexandria database"}, "ground_state": {"method": "r²SCAN", "program": "dft", "energy_above_hull_meV_per_atom": 54, "magnetic_order": "none"}, "notes_on_the_results": {"notes": ["The plasma frequency is 3.58 eV along b, 2.99 along a and 1.91 along c, with a root mean square of 2.91. On their own k-mesh, these sums have 0.40 states per eV and atom at the Fermi level.", "The resistivity times λ is 21.7 × 10⁻¹⁶ Ω m² along b, 29.5 along a and 60.3 along c, with a harmonic mean of 31.0."]}, "run_times": {"this_property": ["r²SCAN single point with band energies (8 atoms, 196 k-points, bands at 72 k-points): 32 s on 4 vCPUs (AMD EPYC).", "r²SCAN single point with band energies, 6 runs (8 atoms, 196 k-points): from 17 s (bands at 168 k-points) to 36 s (bands at 1,045 k-points) on 16 vCPUs (AMD EPYC), summing to 2.4 min.", "BoltzTraP2, band interpolation and Boltzmann transport, 4 runs (8 atoms, 4 bands): from 4 s (72 irreducible k-points) to 10 s (1,045 irreducible k-points) on 4 vCPUs (AMD EPYC), summing to 23 s.", "Together these used 42 vCPU-minutes."]}}